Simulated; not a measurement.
{"formula": "Cs3CuBr5", "space_group": "Ibam", "property": "band gap", "method": {"name": "HSE06, without phonons or spin–orbit coupling", "program": "dft", "known_error": "In our tests on 44 magnetic insulators of 3d metals, HSE06 missed the measured gap, mostly an edge of absorption, by 0.7 eV on average, and was usually too wide."}, "notes": ["The least direct gap is taken within one spin.", "HSE06's band edges were sought on its k-mesh, at points where the ground state's bands lie at or near their edges, and where its own levels pointed to a narrower gap. So a place that symmetry doesn't fix is usually taken from those bands, and is only rough.", "Coordinates of k are in the reciprocal axes of the conventional cell.", "The remaining notes are on the crystal's structure and ground state.", "r²SCAN+rVV10 can choose the wrong magnetic order, or give one to a crystal that really has none."], "caution": "The crystal's structure or ground state is in some doubt; see the notes after the results.", "values": {"band_gap_eV": 1.64, "gap_type": "indirect", "valence_top_at": "Γ", "conduction_bottom_at": "near k = (0.5, 0, 0)", "least_direct_gap_eV": 1.7, "least_direct_gap_at": "Γ", "sizes_of_the_largest_moments_within_atomic_spheres_μB": {"Cu": 0.63}}, "structure": {"cell": {"a": 9.321, "b": 9.536, "c": 15.259}, "sites": [["Cs", "4a", 0, 0, 0.25], ["Cs", "8j", 0.163, 0.343, 0], ["Cu", "4b", 0.5, 0, 0.25], ["Br", "4c", 0, 0, 0], ["Br", "16k", 0.1281, 0.3477, 0.3453]], "relaxed_in": "r²SCAN+rVV10", "starting_structure": "a calculated one from the Alexandria database"}, "ground_state": {"method": "r²SCAN+rVV10", "program": "dft", "energy_above_hull_meV_per_atom": 22, "band_gap_eV": 0.4, "magnetic_order": "ferromagnetic", "kind_of_order_is_decided_in_this_method": false}, "notes_on_the_results": {"notes": ["Both edges belong to the minority spin.", "The remaining notes are on the crystal's structure and ground state.", "The crystal's relaxation began in space group I4/mcm with 18 atoms in the primitive cell, and didn't keep that symmetry.", "The magnetic order is undecided, since the lowest states are too close to rank with confidence.", "The gap depends on the order: in r²SCAN+rVV10 and on the same k-points, another state, with opposed spins and no net moment, has a gap that is 0.06 eV wider."]}, "run_times": {"this_property": ["HSE06 single point with band energies (18 atoms, 16 k-points, bands at 5 k-points, spin-polarised): 64 s on 32 vCPUs (Intel Xeon)."]}}